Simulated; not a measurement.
{"formula": "La3Ir2Pd2Sn4", "space_group": "Immm", "property": "Mössbauer parameters", "of": {"nucleus": "119Sn"}, "method": {"name": "r²SCAN", "program": "dft", "known_error": "In our tests its isomer shifts missed 27 measured ones by 0.12 mm/s on average, and its splittings were typically a quarter off, and too large for tin(II)."}, "notes": ["The parameters are for atoms at rest. Velocities are for the γ ray of 23.87 keV. The splitting has the sign of eQVzz, for the excited level's tabulated quadrupole moment Q of −132 mb (Stone, IAEA, INDC(NDS)-0833, 2021). A site's number counts its element's sites in the structure's order.", "The isomer shift is against CaSnO₃ or SnO₂, from the density at the nucleus by a straight line that is fitted to the measured shifts of 27 sites. How well it ranks similar crystals hasn't been tested.", "Spin–orbit coupling is left out, which can move the gradients at and beside Ir and Sn. In our tests it moved some heavy elements' by next to nothing, and Bi's in Bi₂Se₃ by over half."], "values": {"sites": {"Sn1": {"isomer_shift_mm_per_s": 1.81, "quadrupole_splitting_mm_per_s": 1.13, "Vzz_1e21_V_per_m2": -13.1, "asymmetry": 0.53, "Vzz_axis": "along b"}, "Sn2": {"isomer_shift_mm_per_s": 1.57, "quadrupole_splitting_mm_per_s": 0.39, "Vzz_1e21_V_per_m2": -4.72, "asymmetry": 0.22, "Vzz_axis": "along c (towards a neighbouring Pd)"}}, "mean_isomer_shift_mm_per_s": 1.69}, "structure": {"cell": {"a": 4.3, "b": 4.61, "c": 26.842}, "sites": [["La", "2a", 0, 0, 0], ["La", "4j", 0.5, 0, 0.3472], ["Ir", "4i", 0, 0, 0.2521], ["Pd", "4j", 0.5, 0, 0.0989], ["Sn", "4i", 0, 0, 0.4472], ["Sn", "4j", 0.5, 0, 0.1964]], "relaxed_in": "r²SCAN", "starting_structure": "a calculated one from the Open Quantum Materials Database"}, "ground_state": {"method": "r²SCAN", "program": "dft", "energy_above_hull_meV_per_atom": 63, "magnetic_order": "none"}, "notes_on_the_results": {"notes": ["By Löwdin's projections, Sn1's valence shell holds 1.36 s and 3.03 p electrons, of which the p orbital along the axis of Vzz holds 1.10 electrons, and the two across it 0.97 each on average; Sn2's valence shell holds 1.35 s and 2.90 p electrons, of which the p orbital along the axis of Vzz holds 1.00 electrons, and the two across it 0.95 each on average. These counts move charge from anions to cations, so they compare only between sites with like neighbours, and to about 0.03 electron. In our tests an imbalance of under 0.2 electron followed the gradient poorly. In a few test crystals an s electron was worth about +3.6 mm/s of shift, and a p electron −0.4."]}, "run_times": {"this_property": ["r²SCAN single point with electric field gradients, 2 runs (11 atoms): 9 s (432 k-points) and 10 s (675 k-points) on 16 vCPUs (AMD EPYC).", "r²SCAN single point (11 atoms, 432 k-points): 13 s on 16 vCPUs (AMD EPYC).", "Together these used 8.5 vCPU-minutes."]}}